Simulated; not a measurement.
{"formula": "Ba8NiAg2", "space_group": "C2/m", "property": "relaxed structure and formation energy", "method": {"name": "r²SCAN+rVV10", "program": "dft", "known_error": "On crystals of molecules or chains in our tests, it missed measured formation enthalpies by 0.07 eV per atom and volumes by 3% on average. Its competing phases and elements may have used any of our builds. Put on one zero, their energies agreed within 0.13 meV per atom in nine of ten, but about one magnetic run in fifty ended in another state."}, "notes": ["A learned potential took the relaxation's first steps, and DFT finished it. No distortion of lower symmetry was looked for, except any that an order of spins or orbitals brings, so the crystal may be unstable against one.", "The hull is built from a list of measured and predicted phases of these elements, in the same method. Most of those were relaxed by a learned potential and then loosely by DFT, which in a few left the potential's cell as it was.", "In our tests the cohesive energies of 22 transition metals missed by 0.4 eV per atom on average, and a compound carries its elements' errors in proportion.", "The states at the Fermi level are averaged over about 0.1 eV.", "A label such as Ba1 counts that element's sites, in the structure's order.", "The formation energy is relative to bcc Ba, ferromagnetic fcc Ni and fcc Ag.", "Our list of phases has no other structure of this formula, so none was compared.", "r²SCAN+rVV10 can give a metal moments that are too large, or that the real one lacks, and can choose the wrong order."], "caution": "Some of these results are doubtful; see the notes after them.", "values": {"formation_energy_eV_per_atom": -0.037, "energy_above_hull_meV_per_atom": 51, "cohesive_energy_eV_per_atom": 2.68, "band_gap_eV": 0.0, "states_at_fermi_level_per_eV_per_atom": 0.69, "unenhanced_sommerfeld_coefficient_mJ_per_K2_per_mol_of_atoms": 1.63, "density_g_per_cm3": 4.2, "volume_Å3_per_atom": 49.37, "magnetic_order": "ferromagnetic", "kind_of_order_is_decided_in_this_method": false, "net_moment_μB_per_formula_unit": 0.24, "dimensions_of_bonding": 1, "is_polar": false, "nearest_neighbours_Å": {"Ag–Ag": 2.88, "Ba–Ni": 2.96, "Ba–Ag": 3.35}, "neighbours": {"Ba1": "1 Ni at 3.18 Å and 1 Ag at 3.39 Å (Ni–Ba–Ag 78°)", "Ba2": "1 Ag at 3.35 Å", "Ba3": "1 Ni at 2.96 Å and 2 Ag at 3.40 and 3.41 Å", "Ni": "6 Ba (4 at 2.96 and 2 at 3.18 Å) [octahedron]", "Ag": "1 Ag at 2.88 Å and 6 Ba at 3.35 to 3.41 Å"}, "lowest_mixture_of_other_formulas": [{"formula": "Ba", "share_of_atoms": 0.545}, {"formula": "BaAg", "space_group": "Pnma", "share_of_atoms": 0.364, "formation_energy_eV_per_atom": -0.242, "structure_is_from": "the Materials Project"}, {"formula": "Ni", "share_of_atoms": 0.091}], "energy_above_that_mixture_meV_per_atom": 51}, "structure": {"cell": {"a": 15.22, "b": 8.368, "c": 8.531, "beta": 91.14}, "sites": [["Ba", "4i", 0.1995, 0, 0.8969], ["Ba", "4i", 0.2951, 0, 0.4032], ["Ba", "8j", 0.0381, 0.2467, 0.2412], ["Ni", "2a", 0, 0, 0], ["Ag", "4i", 0.0917, 0, 0.5452]], "relaxed_in": "r²SCAN+rVV10", "before_relaxation": {"source": "a calculated one from the Alexandria database", "space_group": "C2/m", "cell": {"a": 15.335, "b": 8.433, "c": 8.727, "beta": 90.27}, "sites": [["Ba", "4i", 0.1977, 0, 0.8941], ["Ba", "4i", 0.297, 0, 0.3966], ["Ba", "8j", 0.0412, 0.2456, 0.2421], ["Ni", "2a", 0, 0, 0], ["Ag", "4i", 0.0936, 0, 0.546]]}}, "notes_on_the_results": {"notes": ["The strongest bonds, judged by their lengths, form chains, and the shortest contact between those is Ba–Ba at 4.24 Å.", "The magnetic order is undecided, since no order with opposed spins was tried.", "The Ba–Ba contact of 4.24 Å isn't counted as a bond, but is at most 5% longer than the bonds in Ba metal, so the crystal's bonding may well be three-dimensional after all."]}, "run_times": {"relaxation_and_ground_state": ["The learned potential PET-OMat, first guess at the structure, which DFT may not use (11 atoms): 7 s on 4 vCPUs (Intel Xeon).", "r²SCAN+rVV10 single point, 2 runs (11 atoms): 24 s (60 k-points, light settings) and 67 s (18 k-points, spin-polarised) on 4 vCPUs (AMD EPYC).", "r²SCAN+rVV10 single point, 2 runs (11 atoms, 60 k-points, spin-polarised, light settings): 17 to 35 s each on 16 vCPUs (AMD EPYC).", "r²SCAN+rVV10 relaxation, 4 runs (11 atoms): from 18 s (180 k-points, 2 steps) to 77 s (72 k-points, spin-polarised, 6 steps) on 16 vCPUs (AMD EPYC), summing to 3.1 min.", "r²SCAN+rVV10 single point with band energies (11 atoms, 180 k-points, bands at 149 k-points, spin-polarised): 92 s on 16 vCPUs (AMD EPYC).", "Together these used 95 vCPU-minutes."]}}